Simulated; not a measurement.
{"material": "P2₁/m Ta₂Se₃(10-1) on P-6m2 WN(10-10)", "family": "joints between two conductors", "design": {"substrate": "WN", "film": "Ta2Se3", "fit": 1}, "method": "One abrupt interface between two stoichiometric slabs in vacuum, at 0 K, with the film strained to the substrate. Indices are on the axes of each space group's standard setting. Each crystal was relaxed beforehand in r²SCAN+rVV10 in VASP. The learned potential PET-MAD ranked its faces and endings, and with D3 chose the arrangement, and but for magnetic metals and some other magnets set the film's thinning and inner displacements and each slab's far face, which DFT holds as they are. r²SCAN+rVV10 in our DFT code (PAW, 480 eV, dipole correction) relaxed up to 6 Å on each side of the interface, and the same atoms of each slab alone, for up to three pairs of endings. The values are those of the pair with the highest work of separation less the cost of its two cuts, which is the potential's less what the bare slabs gain in DFT.", "check_against_measurements": {"summary": "The works were compared with published values for 30 pairs. The 6 pairs of solid elements, whose values rest on estimated surface energies, were 0.27 J/m² off (root mean square), but the 24 of a metal on a carbide, nitride or boride, mostly measured as liquid drops and then raised by 28% (the median by which the solid metals' calculated surface energies exceed their liquids' measured surface tensions), were 1.3 J/m² too high on average, and their differences hardly beat predicting none (1.15 against 1.26 J/m²). The work functions of 41 faces, nearly all of elements, were 0.31 eV off, and 0.11 eV too low on average. Works between other compounds, and the distance, are unchecked. About a fifth of the library was added after this comparison: most of its magnets, ordered alloys and semimetals, every crystal of over 24 atoms, and those with Pr, Nd or a noble gas.", "properties": {"work of separation": {"bar": "missed, with an error in a change of 1.18 J/m², against a bar of 0.45 and 1.44 for predicting no change", "least_change_taken_as_resolved": "1.45 J/m²"}, "contact potential": {"bar": "missed, with an error in a change of 0.41 eV, against a bar of 0.30 and 0.82 for predicting no change", "least_change_taken_as_resolved": "0.45 eV"}}}, "warnings": ["Nothing tests how far the two crystals would react in time, or whether this interface could be grown. Other faces, endings or oxygen contents can give very different values."], "substrate": {"formula": "WN", "space_group": "P-6m2", "lattice_lengths_A": [2.845, 2.845, 2.888], "face": "(10-10)", "cells_in_the_ending": 1, "outer_planes_before_relaxing": "N, W at 0.8 Å, N at 2.5 Å", "on_the_relaxed_bare_face": "each element's outermost atom lies at a depth of 0.0 Å for N and 0.7 Å for W", "bare_work_function_eV": 5.07}, "film": {"formula": "Ta2Se3", "space_group": "P2_1/m", "lattice_lengths_A": [6.552, 3.415, 9.216], "face": "(10-1)", "cells_in_the_ending": 1, "outer_planes_before_relaxing": "Se₂, Se at 0.5 Å, Ta at 0.8 Å, Ta₂ at 1.8 Å", "on_the_relaxed_bare_face": "each element's outermost atom lies at a depth of 0.0 Å for Se and 1.0 Å for Ta", "note": "The lattice lengths are the unstrained crystal's, and the bare levels the strained film's.", "bare_work_function_eV": 4.58}, "fit": "3 cells of Ta₂Se₃(10-1) on 12 of WN(10-10), with [111] along [1-21-2], in 98.6 Å² and 180 atoms; the film is strained by +1.4% and −4.3% in the plane and +1.4% along its normal", "values": {"work_of_separation_J_per_m2": 0.47, "shortest_distance_across_A": 3.15, "contact_potential_eV": -0.49}, "standard_errors": {}, "definitions": {"work_of_separation_J_per_m2": "The energy to part the interface into two relaxed slabs, with the film still strained.", "shortest_distance_across_A": "The shortest distance between an atom of the substrate and one of the film.", "contact_potential_eV": "The film's work function less the substrate's, on the bare faces that join."}, "search": ["the learned potential PET-MAD, with D3's dispersion, relaxed 32 placings, and has a work of separation of 0.49 J/m² for this one", "WN ends, before relaxing and in one cell of its face, in N, W at 0.8 Å, N at 2.5 Å", "Ta₂Se₃ ends, before relaxing and in one cell of its face, in Se₂, Se at 0.5 Å, Ta at 0.8 Å, Ta₂ at 1.8 Å"], "other_endings": [], "bonding": "shortest distance across 3.15 Å (Se–N, the film's atom first); contacts within 1.17 times their covalent radii and 0.7 Å of both atoms' shortest: none", "structure": {"cell_A": [[8.535, 5.776, 0.0], [-8.535, 5.776, 0.0], [0.0, 0.0, 36.0]], "symbols": "W N W N W N W N W N W N W N W N W N W N W N W N W N W N W N W N W N W N W N W N W N W N W N W N W N W N W N W N W N W N W N W N W N W N W N W N W N W N W N W N W N W N W N W N W N W N W N W N W N W N W N W N W N W N W N W N W N W N W N W N Se Se Se Ta Ta Ta Ta Se Se Se Se Se Se Ta Ta Ta Ta Se Se Se Se Se Se Ta Ta Ta Ta Se Se Se Se Se Se Ta Ta Ta Ta Se Se Se Se Se Se Ta Ta Ta Ta Se Se Se Se Se Se Ta Ta Ta Ta Se Se Se", "substrate_atoms": 120, "positions_from_the_learned_potential_A": [[-5.69, 5.77, 6.58], [-4.27, 7.22, 7.29], [-4.27, 5.77, 8.94], [-2.85, 7.22, 9.79], [-5.69, 5.78, 11.42], [-4.27, 7.22, 12.24], [-4.27, 5.77, 13.89], [-2.85, 7.22, 14.67], [-5.69, 5.77, 16.33], [-4.27, 7.22, 17.02], [-2.84, 2.89, 6.58], [-1.42, 4.33, 7.29], [-1.42, 2.89, 8.94], [-0.0, 4.33, 9.79], [-2.84, 2.89, 11.42], [-1.42, 4.33, 12.24], [-1.43, 2.89, 13.89], [-0.0, 4.33, 14.67], [-2.85, 2.89, 16.32], [-1.43, 4.32, 17.01], [-2.84, 5.77, 6.58], [-1.42, 7.22, 7.29], [-1.42, 5.77, 8.94], [-0.0, 7.22, 9.79], [-2.84, 5.78, 11.42], [-1.42, 7.22, 12.24], [-1.43, 5.78, 13.89], [-0.0, 7.22, 14.67], [-2.85, 5.78, 16.32], [-1.44, 7.2, 17.01], [-2.84, 8.66, 6.58], [-1.42, 10.11, 7.29], [-1.42, 8.66, 8.94], [-0.0, 10.11, 9.79], [-2.84, 8.66, 11.42], [-1.42, 10.11, 12.24], [-1.43, 8.66, 13.9], [-0.0, 10.1, 14.67], [-2.85, 8.66, 16.34], [-1.42, 10.1, 17.02], [0.0, 11.55, 6.58], [1.42, 1.44, 7.29], [-7.11, 5.77, 8.94], [-5.69, 7.22, 9.79], [-8.53, 5.78, 11.42], [1.42, 1.44, 12.24], [-7.12, 5.77, 13.89], [-5.69, 7.22, 14.67], [0.0, 11.54, 16.34], [1.42, 1.44, 17.02], [0.0, 2.89, 6.58], [1.42, 4.33, 7.29], [1.42, 2.89, 8.94], [2.84, 4.33, 9.79], [0.0, 2.89, 11.42], [1.42, 4.33, 12.24], [1.42, 2.89, 13.89], [2.84, 4.34, 14.68], [0.0, 2.88, 16.32], [1.41, 4.32, 17.02], [0.0, 5.77, 6.58], [1.42, 7.22, 7.29], [1.42, 5.77, 8.94], [2.84, 7.22, 9.79], [0.0, 5.78, 11.42], [1.42, 7.22, 12.24], [1.42, 5.77, 13.9], [2.84, 7.22, 14.68], [0.0, 5.77, 16.33], [1.42, 7.21, 17.01], [0.0, 8.66, 6.58], [1.42, 10.11, 7.29], [1.42, 8.66, 8.94], [-5.69, 4.33, 9.79], [0.0, 8.66, 11.42], [1.42, 10.11, 12.24], [1.42, 8.66, 13.9], [-5.69, 4.33, 14.67], [-0.0, 8.66, 16.34], [1.43, 10.1, 17.01], [2.85, 2.89, 6.58], [4.27, 4.33, 7.29], [-4.27, 8.66, 8.94], [5.69, 4.33, 9.79], [2.84, 2.89, 11.42], [4.27, 4.33, 12.24], [4.26, 2.89, 13.9], [5.69, 4.33, 14.67], [2.84, 2.89, 16.33], [4.26, 4.33, 17.01], [2.85, 5.77, 6.58], [4.27, 7.22, 7.29], [4.27, 5.77, 8.94], [5.69, 7.22, 9.79], [2.84, 5.78, 11.42], [4.27, 7.22, 12.24], [4.26, 5.77, 13.9], [5.69, 7.22, 14.67], [2.84, 5.77, 16.36], [4.28, 7.22, 17.02], [2.85, 8.66, 6.58], [-4.27, 4.33, 7.29], [4.27, 8.66, 8.94], [-2.85, 4.33, 9.79], [2.84, 8.66, 11.42], [-4.27, 4.33, 12.24], [4.26, 8.66, 13.9], [-2.85, 4.33, 14.66], [2.85, 8.66, 16.34], [-4.25, 4.34, 17.01], [5.69, 5.77, 6.58], [-1.42, 1.44, 7.29], [7.11, 5.77, 8.94], [-0.0, 1.45, 9.79], [5.69, 5.78, 11.42], [-1.42, 1.44, 12.24], [7.11, 5.77, 13.9], [0.0, 1.44, 14.67], [5.69, 5.77, 16.33], [-1.41, 1.44, 17.0], [0.37, 8.57, 29.35], [-7.68, 6.23, 29.42], [-4.53, 7.56, 29.02], [3.59, 4.23, 28.47], [-0.29, 10.54, 27.69], [-5.94, 5.74, 27.59], [-4.14, 8.17, 26.45], [4.04, 4.91, 26.09], [1.44, 10.03, 25.9], [1.86, 1.8, 25.76], [-4.04, 8.26, 23.44], [-0.73, 9.65, 23.28], [-6.19, 5.16, 23.12], [1.97, 1.88, 22.76], [3.66, 4.37, 21.62], [1.04, 9.12, 21.51], [-5.77, 5.84, 20.73], [2.34, 2.51, 20.19], [5.48, 3.79, 19.88], [0.3, 11.13, 19.86], [6.06, 4.72, 29.35], [-1.99, 2.38, 29.42], [1.15, 3.71, 29.02], [0.75, 6.15, 28.47], [5.4, 6.69, 27.69], [-0.25, 1.89, 27.59], [1.55, 4.32, 26.45], [1.2, 6.83, 26.09], [7.13, 6.18, 25.9], [-0.99, 3.73, 25.76], [1.64, 4.4, 23.46], [4.91, 5.81, 23.26], [-0.51, 1.3, 23.13], [-0.9, 3.8, 22.78], [0.97, 6.22, 21.61], [6.66, 5.28, 21.52], [-0.1, 1.97, 20.75], [-0.48, 4.43, 20.23], [2.68, 5.77, 19.74], [5.97, 7.25, 19.89], [3.22, 6.64, 29.35], [-4.83, 4.31, 29.42], [-1.69, 5.64, 29.02], [-2.1, 8.08, 28.47], [2.55, 8.62, 27.69], [-3.09, 3.81, 27.59], [-1.29, 6.25, 26.45], [-1.65, 8.76, 26.09], [4.29, 8.1, 25.9], [-3.83, 5.65, 25.76], [-1.18, 6.32, 23.46], [2.07, 7.72, 23.33], [-3.38, 3.23, 23.12], [-3.71, 5.74, 22.76], [-1.85, 8.12, 21.62], [3.75, 7.25, 21.5], [-2.92, 3.9, 20.74], [-3.32, 6.34, 20.2], [-0.15, 7.7, 19.8], [3.14, 9.19, 19.83]], "relaxed_positions_A": [[-5.69, 5.77, 6.58], [-4.27, 7.22, 7.29], [-4.27, 5.77, 8.94], [-2.85, 7.22, 9.79], [-5.69, 5.78, 11.42], [-4.27, 7.22, 12.24], [-4.28, 5.77, 13.9], [-2.85, 7.21, 14.67], [-5.69, 5.77, 16.35], [-4.27, 7.22, 17.06], [-2.84, 2.89, 6.58], [-1.42, 4.33, 7.29], [-1.42, 2.89, 8.94], [-0.0, 4.33, 9.79], [-2.84, 2.89, 11.42], [-1.42, 4.33, 12.24], [-1.43, 2.89, 13.9], [-0.0, 4.3, 14.67], [-2.85, 2.89, 16.34], [-1.43, 4.33, 17.06], [-2.84, 5.77, 6.58], [-1.42, 7.22, 7.29], [-1.42, 5.77, 8.94], [-0.0, 7.22, 9.79], [-2.84, 5.78, 11.42], [-1.42, 7.22, 12.24], [-1.41, 5.78, 13.91], [-0.0, 7.23, 14.67], [-2.84, 5.78, 16.34], [-1.43, 7.21, 17.04], [-2.84, 8.66, 6.58], [-1.42, 10.11, 7.29], [-1.42, 8.66, 8.94], [-0.0, 10.11, 9.79], [-2.84, 8.66, 11.42], [-1.42, 10.11, 12.24], [-1.42, 8.67, 13.91], [0.0, 10.12, 14.67], [-2.84, 8.66, 16.35], [-1.42, 10.1, 17.05], [0.0, 11.55, 6.58], [1.42, 1.44, 7.29], [-7.11, 5.77, 8.94], [-5.69, 7.22, 9.79], [-8.53, 5.78, 11.42], [1.42, 1.44, 12.24], [-7.1, 5.78, 13.91], [-5.69, 7.23, 14.68], [-0.0, 11.56, 16.34], [1.42, 1.44, 17.07], [0.0, 2.89, 6.58], [1.42, 4.33, 7.29], [1.42, 2.89, 8.94], [2.84, 4.33, 9.79], [0.0, 2.89, 11.42], [1.42, 4.33, 12.24], [1.43, 2.89, 13.91], [2.84, 4.35, 14.67], [-0.0, 2.89, 16.35], [1.41, 4.33, 17.05], [0.0, 5.77, 6.58], [1.42, 7.22, 7.29], [1.42, 5.77, 8.94], [2.84, 7.22, 9.79], [0.0, 5.78, 11.42], [1.42, 7.22, 12.24], [1.41, 5.78, 13.91], [2.85, 7.21, 14.67], [0.0, 5.78, 16.34], [1.42, 7.22, 17.03], [0.0, 8.66, 6.58], [1.42, 10.11, 7.29], [1.42, 8.66, 8.94], [-5.69, 4.33, 9.79], [0.0, 8.66, 11.42], [1.42, 10.11, 12.24], [1.42, 8.67, 13.91], [-5.69, 4.32, 14.67], [0.0, 8.67, 16.34], [1.43, 10.1, 17.04], [2.85, 2.89, 6.58], [4.27, 4.33, 7.29], [-4.27, 8.66, 8.94], [5.69, 4.33, 9.79], [2.84, 2.89, 11.42], [4.27, 4.33, 12.24], [4.26, 2.88, 13.91], [5.69, 4.31, 14.67], [2.84, 2.89, 16.35], [4.26, 4.34, 17.05], [2.85, 5.77, 6.58], [4.27, 7.22, 7.29], [4.27, 5.77, 8.94], [5.69, 7.22, 9.79], [2.84, 5.78, 11.42], [4.27, 7.22, 12.24], [4.28, 5.77, 13.91], [5.69, 7.24, 14.67], [2.85, 5.78, 16.35], [4.27, 7.22, 17.05], [2.85, 8.66, 6.58], [-4.27, 4.33, 7.29], [4.27, 8.66, 8.94], [-2.85, 4.33, 9.79], [2.84, 8.66, 11.42], [-4.27, 4.33, 12.24], [4.27, 8.66, 13.91], [-2.84, 4.35, 14.67], [2.84, 8.66, 16.34], [-4.26, 4.34, 17.05], [5.69, 5.77, 6.58], [-1.42, 1.44, 7.29], [7.11, 5.77, 8.94], [-0.0, 1.45, 9.79], [5.69, 5.78, 11.42], [-1.42, 1.44, 12.24], [7.1, 5.78, 13.92], [0.0, 1.44, 14.67], [5.69, 5.77, 16.34], [-1.41, 1.44, 17.05], [0.33, 8.54, 29.53], [-7.71, 6.2, 29.6], [-4.57, 7.54, 29.2], [3.56, 4.2, 28.65], [-0.33, 10.52, 27.87], [-5.97, 5.71, 27.77], [-4.17, 8.14, 26.63], [4.0, 4.88, 26.27], [1.4, 10.0, 26.08], [1.82, 1.77, 25.94], [-4.09, 8.24, 23.55], [-0.76, 9.64, 23.47], [-6.21, 5.19, 23.23], [1.94, 1.89, 22.82], [3.5, 4.39, 21.77], [0.95, 9.17, 21.62], [-5.78, 5.87, 20.81], [2.29, 2.52, 20.25], [5.45, 3.81, 20.09], [0.27, 11.12, 19.95], [6.02, 4.69, 29.53], [-2.02, 2.35, 29.6], [1.12, 3.69, 29.2], [0.71, 6.13, 28.65], [5.36, 6.67, 27.87], [-0.28, 1.86, 27.77], [1.52, 4.29, 26.63], [1.16, 6.8, 26.27], [7.09, 6.15, 26.08], [-1.02, 3.7, 25.94], [1.58, 4.38, 23.62], [4.88, 5.8, 23.35], [-0.53, 1.32, 23.26], [-0.93, 3.78, 22.82], [0.91, 6.23, 21.79], [6.76, 5.28, 21.65], [-0.16, 1.99, 20.82], [-0.53, 4.44, 20.29], [2.63, 5.82, 19.87], [5.9, 7.23, 20.01], [3.18, 6.62, 29.53], [-4.87, 4.28, 29.6], [-1.73, 5.61, 29.2], [-2.13, 8.05, 28.65], [2.52, 8.59, 27.87], [-3.13, 3.79, 27.77], [-1.33, 6.22, 26.63], [-1.69, 8.73, 26.27], [4.25, 8.08, 26.08], [-3.87, 5.62, 25.94], [-1.24, 6.31, 23.6], [2.02, 7.77, 23.48], [-3.4, 3.26, 23.25], [-3.75, 5.73, 22.81], [-1.78, 8.09, 21.72], [3.69, 7.29, 21.65], [-2.97, 3.9, 20.81], [-3.32, 6.36, 20.27], [-0.13, 7.7, 19.87], [3.08, 9.19, 19.92]], "largest_force_eV_per_A": 0.1}, "run_times": ["structure search with the learned potential PET-MAD and D3 (180 atoms): 188 s on 16 vCPUs (Intel Xeon).", "r²SCAN+rVV10 relaxation of a slab in our DFT code, 3 runs (60 to 180 atoms): 96 to 650 s each on 16 vCPUs (AMD EPYC, Intel Xeon).", "r²SCAN+rVV10 single point of a slab in our DFT code (180 atoms): 352 s on 60 vCPUs (Intel Xeon).", "r²SCAN+rVV10 single point of a slab in our DFT code, 2 runs (60 to 120 atoms): 96 to 158 s each on 16 vCPUs (AMD EPYC)."]}